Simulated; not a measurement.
{"formula": "Zr6PdGa", "space_group": "Pm-3", "property": "magnetic ground state among collinear orders", "method": {"name": "r²SCAN", "program": "dft", "known_error": "On metals with no moment on V to Ni or in an f shell in our tests, it told rightly whether a magnet has a net moment or is an antiferromagnet in 4 of 7, gave moments to 7 of 18 that have no magnetic order, and made weak magnets' moments several times too large. Its competing phases and elements may have used any of our builds. Put on one zero, their energies agreed within 0.13 meV per atom in nine of ten, but about one magnetic run in fifty ended in another state."}, "notes": ["The moments are spins alone, and a site's is that within a sphere whose radius is about 0.4 of its atom's shortest bond.", "This is the lowest state found from seven collinear starts."], "caution": "Some of these results are doubtful; see the notes after them.", "values": {"magnetic_order": "ferromagnetic", "kind_of_order_is_decided_in_this_method": false, "net_moment_μB_per_formula_unit": 0.4, "magnetisation_T": 0.028, "site_moments_μB": {"Zr": 0.03}, "spin_polarisation_at_fermi_level_percent": -4}, "structure": {"cell": {"a": 5.477}, "sites": [["Zr", "6f", 0.2479, 0, 0.5], ["Pd", "1a", 0, 0, 0], ["Ga", "1b", 0.5, 0.5, 0.5]], "relaxed_in": "r²SCAN", "starting_structure": "a calculated one from the Alexandria database"}, "ground_state": {"method": "r²SCAN", "program": "dft", "energy_above_hull_meV_per_atom": 60}, "notes_on_the_results": {"notes": ["Its moments are too faint for the states to be ranked, so the kind of order isn't decided.", "The polarisation is averaged over about 0.1 eV, and is negative since it favours the minority spin.", "DFT often gives a metal weak moments that the real one lacks, so this one's may not be real."]}}